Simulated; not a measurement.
{"formula": "Ba2YSbO6", "space_group": "Fm-3m", "property": "point defect", "of": {"defect": "F on O's site"}, "method": {"name": "r²SCAN supercell at one k-point, searched from several starting structures in PBEsol, corrected for its size, and set against HSE06's band edges", "program": "VASP 6.6.1, with our DFT code for the band edges and the permittivity, and pydefect 0.10.1 for the correction", "known_error": "Twenty donors' levels were 0.15 eV from measured ones on average, but the seven deeper than 0.1 eV were 0.4 off and the worst 1.4; formation energies were 0.5 eV off for Schottky and Frenkel pairs, nearly all in halides, and a like calculation of neutral oxygen vacancies was 0.8 eV off."}, "notes": ["Charges from +1 to −1 were calculated, in a supercell of 60 atoms whose images lie 10.3 Å apart. There, at one mean-value k-point, away from Γ, VASP relaxed ten defect structures with PBEsol, and then, with r²SCAN, the best at each charge that the defect held. A relaxation stops, often at its first step in the second functional, once it is predicted to gain under 4 meV more in the first or 8 meV in the second, and that gain is counted. One that runs out of steps may have up to 50 meV left. The size correction (after Kumagai and Oba) uses a static permittivity of 22.", "The remaining notes are on the crystal's structure and ground state.", "The gap in r²SCAN is typically 20 to 30% too narrow, by our tests."], "caution": "Some of these results are doubtful; see the notes after them.", "values": {"host_band_gap_eV": 5.72, "stable_charges": [1, -1], "transition_levels": [{"charges": "+1/-1", "above_valence_band_eV": 4.16, "below_conduction_band_eV": 1.56}], "formation_energy_with_fermi_level_at_valence_band_top_eV": {"+1": -2.0, "0": 2.52, "-1": 6.33}, "formation_energy_with_fermi_level_in_mid_gap_eV": 0.87, "growth_for_these_energies": {"favours_the_defect": "most", "chemical_potentials_from_elements_at_0_K_eV": {"F": -4.32, "O": -2.67}, "in_equilibrium_with": ["elemental Sb", "solid Y₃SbO₇ from the Materials Project", "solid BaF₂ from the Materials Project", "solid Y₂O₃ from the Materials Project"]}, "capture_of_a_carrier": {"charge_before": -1, "captures": "hole", "zero_phonon_line_eV": 3.81, "relaxation_energy_eV": 1.52, "mean_phonon_energy_meV": 56, "huang_rhys_factor": 27.2, "classical_barrier_to_nonradiative_capture_eV": 0.87, "emission_peak_if_radiative_eV": 2.3, "emission_width_at_300_K_eV": 0.77}}, "structure": {"cell": {"a": 8.434}, "sites": [["Ba", "8c", 0.25, 0.25, 0.25], ["Y", "4a", 0, 0, 0], ["Sb", "4b", 0.5, 0.5, 0.5], ["O", "24e", 0.2639, 0, 0]], "relaxed_in": "r²SCAN", "starting_structure": "a calculated one from the Materials Project"}, "ground_state": {"method": "r²SCAN", "program": "our DFT code", "energy_above_hull_meV_per_atom": 0, "magnetic_order": "none"}, "notes_on_the_results": {"notes": ["Aligned by the mean electrostatic potential, HSE06's valence-band top lies 0.79 eV below r²SCAN's, and its conduction-band bottom 0.27 eV above r²SCAN's, whose gap is 4.67 eV with the supercell's settings. These values leave out spin–orbit coupling, which hardly changes the ground state's gap. Unless it is said below, a deep level stays put while those edges move, so its depth changes by that edge's shift.", "The level (+1/−1) takes more than one electron at once (negative U), and there the charge 0 lies 0.35 eV higher.", "At a charge of +1, it has 1 Sb at 2.15 Å, 1 Y at 2.28 Å and 3 Ba at 2.94 to 3.11 Å, where O had 1 Sb at 1.99 Å, 1 Y at 2.23 Å and 3 Ba at 2.98 Å. At a charge of −1, it has 1 Y at 2.13 Å, 2 Ba at 2.54 Å and 1 O at 2.58 Å, where O had 1 Sb at 1.99 Å and 1 Y at 2.23 Å (of which 1 Sb is now 2.65 Å away), and lies 1.1 Å off the site.", "At a charge of −1 the defect can capture a hole from the valence-band top, which frees 3.81 eV. The atoms then move, by 4.7 amu^½ Å in mass-weighted distance, and give 1.52 eV to phonons, so the emission peaks at 2.30 eV. Of that relaxation, 0.39 eV is the correction for the cell's size, mostly for the ions' polarisation beyond it. The motion and its forces are only those within the cell. By the forces that set off that motion, the phonons' mean energy is 56 meV, and so the Huang–Rhys factor is 27. That makes the band 0.68 eV wide at half its height in the cold, and 0.77 eV at 300 K. The two states' parabolas cross 0.87 eV up, which is the classical barrier to capture without light. Any error in HSE06's gap passes into these energies. This capture is at the level (0/−1), 3.81 eV above the valence-band top and 1.91 eV below the conduction-band bottom. That isn't among the levels above, since the state at a charge of 0 misses being stable by 0.35 eV where it comes nearest. In that state, with one unpaired electron and 44% of the atoms' spin on one Sb and one O, it has 1 Y at 2.16 Å, 1 Sb at 2.43 Å and 2 Ba at 2.73 to 2.79 Å, where O had 1 Sb at 1.99 Å, 1 Y at 2.23 Å and 1 Ba at 2.98 Å, and lies 0.5 Å off the site. Stiff modes rule the phonons' mean energy, so the Huang–Rhys factor is a lower bound. The hole is taken from its band's edge, though by this method it first traps itself in this crystal, by 0.37 eV, which would lower the zero-phonon line by as much. In our tests in GaN, this method's emission peaks were 0.15 to 0.9 eV too low.", "F₂ and O₂ are taken as no richer than at 1000 K and 1 bar, and all else is at 0 K. With the Fermi level less than 2.00 eV above the valence-band top its energy is below zero, so it would form until it had pushed the Fermi level back.", "Only the nearest neighbours are listed, so longer bonds may be left out. HSE06 often makes so wide a gap too narrow, by a few tenths of an eV or, in the widest, by over 2 eV, so levels may lie further from one edge or both than is given, and one just inside the true gap may be missed. The edges' error also passes into the formation energies of charged states, and of those with a shallow or localised carrier."]}, "run_times": {"this_property": ["Our DFT code, HSE06 single point with band energies (10 atoms, 4×4×4 k-mesh, bands at 1 k-point): 16 s on 16 vCPUs (AMD EPYC).", "Our DFT code, r²SCAN single point with band energies (10 atoms, 5×5×5 k-mesh, bands at 4 k-points): 8 s on 4 vCPUs (Intel Xeon).", "Our DFT code, r²SCAN DFPT Γ-point phonons, permittivity and Born charges with their ground state (10 atoms, 4×4×4 k-mesh, further k-points of its own for the field's response): 40 s on 4 vCPUs (AMD EPYC).", "pydefect, finite-size charge corrections, 10 runs: 2 to 3 s each on 4 vCPUs (AMD EPYC), summing to 22 s.", "Its runs, timed or not, include those on the perfect crystal, and any on an element, but not those behind its hull of competing phases."]}}